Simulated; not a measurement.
{"formula": "HfZr2Ga9", "space_group": "P4/mmm", "property": "plasma frequency and Fermi velocity", "method": {"name": "r²SCAN", "program": "The DFT code and BoltzTraP2 26.3.1", "known_error": "In our tests on 28 metals, its plasma frequencies missed the measured ones by 13% in the median and were mostly too high, most of all in the magnets Fe and FeSn, at 1.7 and 2.6 times the measured."}, "notes": ["BoltzTraP2 interpolated the bands from 1656 irreducible k-points. The sums over the Fermi surface are at 300 K, without spin–orbit coupling. The plasma frequency is Drude's, unscreened. All electrons are taken to have one mean free path λ, which isn't calculated. Correlations that make electrons heavier are left out."], "values": {"plasma_frequency_eV": 7.26, "rms_fermi_velocity_1e5_m_per_s": 9.78, "resistivity_times_mean_free_path_1e-16_ohm_m2": 9.74, "lowest_plasma_frequency_eV": 7.25, "highest_plasma_frequency_eV": 7.3, "resistivity_times_mean_free_path_along_best_axis_1e-16_ohm_m2": 9.7, "resistivity_times_mean_free_path_along_worst_axis_1e-16_ohm_m2": 9.83}, "structure": {"cell": {"a": 4.073, "c": 12.306}, "sites": [["Hf", "1a", 0, 0, 0], ["Zr", "2g", 0, 0, 0.3328], ["Ga", "1c", 0.5, 0.5, 0], ["Ga", "2e", 0, 0.5, 0.5], ["Ga", "2h", 0.5, 0.5, 0.3331], ["Ga", "4i", 0, 0.5, 0.165]], "relaxed_in": "r²SCAN", "starting_structure": "a calculated one from the Alexandria database"}, "ground_state": {"method": "r²SCAN", "program": "dft", "energy_above_hull_meV_per_atom": 43, "magnetic_order": "none"}, "notes_on_the_results": {"notes": ["The plasma frequency is 7.25 eV in the ab plane and 7.30 along c, with a root mean square of 7.26. On their own k-mesh, these sums have 0.36 states per eV and atom at the Fermi level.", "The resistivity times λ is 9.70 × 10⁻¹⁶ Ω m² in the ab plane and 9.83 along c, with a harmonic mean of 9.74."]}, "run_times": {"this_property": ["r²SCAN single point with band energies (12 atoms, 256 k-points, bands at 50 k-points): 20 s on 4 vCPUs (AMD EPYC).", "r²SCAN single point with band energies, 8 runs (12 atoms, 256 k-points): from 10 s (bands at 112 k-points) to 50 s (bands at 1,656 k-points) on 16 vCPUs, summing to 3.5 min.", "BoltzTraP2, band interpolation and Boltzmann transport, 5 runs (12 atoms, 7 bands): from 14 s (270 irreducible k-points) to 34 s (1,656 irreducible k-points) on 4 vCPUs (AMD EPYC), summing to 1.8 min.", "Together these used 64 vCPU-minutes."]}}